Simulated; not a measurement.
{"formula": "Fe2Ni5Pt5", "space_group": "C2/m", "property": "magnetocrystalline anisotropy and orbital moments", "method": {"name": "r²SCAN with spin–orbit coupling, in the projected form, by second variation, summed by tetrahedra", "program": "dft", "known_error": "On 20 ferromagnetic metals in our tests, given their measured structures and orders, it had the measured easy direction for 16 and the anisotropy constant within a factor of two for 10, but another order can reverse its sign. r²SCAN has no unique form for spins that can tilt. On 60 random magnets with small cells, in the DFT code but with smearing, older PAW data and coarser k-meshes, the spin–orbit part in its multicollinear form, which we trust less, differed from the projected form's by a median of 21%, and had the other sign for 6. In the projected form, second variation came within 10% of self-consistent runs for 56 of the 58 of those that had both."}, "notes": ["The anisotropy field is 2K/M, the magnetic hardness is √(K/μ₀M²), and the bound on the energy product is for a coercivity as large as that field.", "With so heavy an element, second variation can be a third off a self-consistent result.", "The anisotropy is for 0 K, and includes the dipolar energy. We haven't tested the orbital moments against measurements.", "An element's sites are numbered as they come in the structure.", "The remaining notes are on the crystal's structure and ground state.", "r²SCAN puts the magnetic metals Cr, Fe and Co too low in energy beside many of their compounds, so one that has been made can seem unstable, most of all where that element is among its competing phases.", "r²SCAN can give a metal moments that are too large, or that the real one lacks, and can choose the wrong order."], "structure": {"cell": {"a": 11.457, "b": 3.689, "c": 8.329, "beta": 117.49}, "sites": [["Fe", "4i", 0.3412, 0, 0.005], ["Ni", "2a", 0, 0, 0], ["Ni", "4i", 0.0869, 0, 0.7622], ["Ni", "4i", 0.1665, 0, 0.4988], ["Pt", "2d", 0, 0.5, 0.5], ["Pt", "4i", 0.2516, 0, 0.2395], ["Pt", "4i", 0.4194, 0, 0.7526]], "relaxed_in": "r²SCAN", "starting_structure": "a calculated one from the Alexandria database"}, "values": {"anisotropy_constant_MJ_per_m3": 1.31, "anisotropy_energy_meV_per_magnetic_atom": 0.18, "easy_axis": "[1 0 −0.40]", "hard_axis": "[0.48 0 1]", "direction_is_clear_of_the_k_point_error": true, "anisotropy_field_T": 3.6, "magnetic_hardness_parameter": 1.39, "bound_on_the_energy_product_kJ_per_m3": 169, "spin_magnetisation_T": 0.92, "orbital_moments_μB": {"spins along [1 0 −0.40]": {"Fe": 0.067, "Ni1": 0.004, "Ni2": 0.017, "Ni3": 0.03, "Pt1": 0.098, "Pt2": 0.093, "Pt3": 0.107}, "spins along b": {"Fe": 0.077, "Ni1": 0.034, "Ni2": 0.033, "Ni3": 0.034, "Pt1": 0.081, "Pt2": 0.098, "Pt3": 0.084}}}, "ground_state": {"method": "r²SCAN", "program": "dft", "energy_above_hull_meV_per_atom": 46, "magnetic_order": "ferromagnetic"}, "notes_on_the_results": {"notes": ["Spin–orbit coupling is added to the collinear state by second variation. In r²SCAN the spin moments within atomic spheres are Fe 3.32, Ni1 0.87, Ni2 0.92, Ni3 0.85, Pt1 0.30, Pt2 0.41, Pt3 0.38 μB. The magnetic atoms are taken to be those of Fe, Ni1, Ni2 and Ni3.", "The easiest direction is [1 0 −0.40]. Spins along b cost 0.182 meV per magnetic atom more, and along [0.48 0 1], the hardest, 0.238. The barrier between the first two is K = 1.31 MJ/m³, to within about 0.09 from the k-points and how they are summed.", "In meV per magnetic atom, the energy along b less that along [1 0 −0.40] is made of +0.204 from spin–orbit coupling in second variation with smearing, −0.018 from removing the smearing and −0.004 from the dipolar fields between the atoms (without a sample's shape). Half the change in each element's spin–orbit energy is Fe −0.112, Ni −0.163, Pt +0.471. That splits what two elements cause together equally between them, and would add up to the first part if second order were exact.", "Orbital moments are means over a site's atoms, projected on orthogonalised (Löwdin) atomic orbitals, in second variation, and positive where parallel to the atom's spin.", "The dipolar part is summed over the spin density of the run without spin–orbit coupling. It leaves out each atom's field on itself, taking an atom to be all the points that lie nearest to it.", "In its projected form, r²SCAN sees the spin density only along the direction that is being tested, so a tilt of the spins away from that direction has no exchange field.", "The finest k-mesh has 7,776 points. The directions' energies are summed on it by tetrahedra, which have no smearing but converge more slowly with the k-mesh. The density, the spin and orbital moments and the elements' shares have a Gaussian smearing of 0.1 eV. The PAW data and the cutoff, of 627 eV, are the defaults of the DFT code."]}, "run_times": {"this_property": ["r²SCAN single point (12 atoms, 288 k-points, spin-polarised): 47 s on 8 vCPUs (Intel Xeon).", "NumPy and SciPy, dipolar sum over the spin density: 4 s on 8 vCPUs (Intel Xeon).", "r²SCAN single point with force-theorem magnetic anisotropy, continued from the converged state, 2 runs (12 atoms, 288 k-points, spin-polarised): 6.6 min (2,304-point k-mesh for the non-self-consistent bands) and 28 min (7,776-point k-mesh for the non-self-consistent bands) on 8 vCPUs (Intel Xeon).", "Together these used 4.8 vCPU-hours."]}}